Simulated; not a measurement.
{"formula": "Sr2ZrVO6", "space_group": "P2_1/c", "property": "Bader charges", "method": {"name": "r²SCAN+U (U = 1 eV on V), with Bader's analysis of the density", "program": "our DFT code", "known_error": "In our tests on over 100 crystals, our DFT code's and VASP's mean charges of an element differed by 0.01 e in the median, and by about 0.3 e at most, in perchlorates, where our DFT code's match a calculation with all the electrons."}, "notes": ["A Bader charge is not an oxidation state: in a salt it's usually smaller, and in an alloy it also counts how the atoms share the space.", "Our own script averages the atoms' charges, and gives any maximum of the density on a bond between two like atoms of a non-metal or metalloid to those atoms.", "The remaining notes are on the crystal's structure and ground state.", "r²SCAN+U can choose the wrong magnetic order, or give one to a crystal that really has none.", "A U can give moments to a compound with one d electron that really has none, as it does the metal SrVO₃, and VO₂, whose ions really pair."], "values": {"mean_charges_e": {"Sr": 1.62, "Zr": 2.6, "V": 2.25, "O": -1.35}, "mean_basin_volumes_Å3": {"Sr": 15.9, "Zr": 9.7, "V": 6.7, "O": 13.1}}, "structure": {"cell": {"a": 5.639, "b": 5.61, "c": 9.804, "beta": 125.07}, "sites": [["Sr", "4e", 0.2483, 0.0119, 0.7497], ["Zr", "2a", 0, 0, 0], ["V", "2d", 0.5, 0, 0.5], ["O", "4e", 0.211, 0.2221, 0.4759], ["O", "4e", 0.2631, 0.7429, 0.4775], ["O", "4e", 0.3015, 0.0043, 0.2564]], "relaxed_in": "r²SCAN+U (U = 1 eV on V)", "starting_structure": "a calculated one from the Alexandria database"}, "ground_state": {"method": "r²SCAN+U", "program": "our DFT code", "energy_above_hull_meV_per_atom": 21, "magnetic_order": "ferromagnetic"}, "run_times": {"this_property": ["Our DFT code, r²SCAN+U single point with Bader charges (20 atoms, 192 k-points, spin-polarised): 48 s on 16 vCPUs (AMD EPYC)."]}}